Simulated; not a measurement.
{"formula": "BaSrCuO3", "space_group": "C2/m", "property": "electric field gradients and quadrupole couplings", "method": {"name": "r²SCAN+U (U = 3 eV on Cu)", "program": "dft", "known_error": "In our tests on 74 crystals, none a known magnet or with a U, 83 quadrupole couplings lay typically 10% from the measured ones, but small ones can be far off, and in four salts with nearly degenerate d orbitals Fe's Mössbauer splittings were mostly 1.6 to 3 times too large."}, "notes": ["The gradients are for atoms at rest. Vzz is the tensor's principal value of largest size. A coupling is the size of eQVzz/h, for the isotope's tabulated quadrupole moment Q (Stone, IAEA, INDC(NDS)-0833, 2021). A site's number counts its element's sites in the structure's order.", "The gradients are those of the magnetic state, whose order, uneven filling of the orbitals or slight distortion can give a site a gradient or an asymmetry that the structure's symmetry forbids. Where it makes a site's atoms differ, the largest is given. An NQR line leaves out the hyperfine field of that order, which would split it.", "The remaining notes are on the crystal's structure and ground state.", "In our tests on ten oxides and oxychlorides of divalent Cu, the gap in r²SCAN with a U missed measured ones by 0.4 eV on average, and was from 1.0 too narrow to 0.4 too wide.", "r²SCAN+U can choose the wrong magnetic order, or give one to a crystal that really has none."], "caution": "The crystal's structure or ground state is in some doubt; see the notes after the results.", "values": {"sites": {"Ba": {"Vzz_1e21_V_per_m2": -9.63, "asymmetry": 0.0, "isotope": "137Ba", "quadrupole_coupling_size_MHz": 55.0, "highest_NQR_line_MHz": 27.5}, "Sr": {"Vzz_1e21_V_per_m2": -1.1, "asymmetry": 0.27, "isotope": "87Sr", "quadrupole_coupling_size_MHz": 8.12, "highest_NQR_line_MHz": 1.34}, "Cu": {"Vzz_1e21_V_per_m2": 2.12, "asymmetry": 0.7, "Vzz_axis": "along b (towards a neighbouring O)", "isotope": "63Cu", "quadrupole_coupling_size_MHz": 11.3, "highest_NQR_line_MHz": 6.09}, "O1": {"Vzz_1e21_V_per_m2": 12.1, "asymmetry": 0.47, "isotope": "17O", "quadrupole_coupling_size_MHz": 7.52, "highest_NQR_line_MHz": 2.17}, "O2": {"Vzz_1e21_V_per_m2": 7.06, "asymmetry": 0.43, "isotope": "17O", "quadrupole_coupling_size_MHz": 4.37, "highest_NQR_line_MHz": 1.27}, "O3": {"Vzz_1e21_V_per_m2": 6.59, "asymmetry": 0.39, "isotope": "17O", "quadrupole_coupling_size_MHz": 4.08, "highest_NQR_line_MHz": 1.19}}}, "structure": {"cell": {"a": 13.382, "b": 3.998, "c": 7.332, "beta": 105.71}, "sites": [["Ba", "4i", 0.1455, 0, 0.0753], ["Sr", "4i", 0.1472, 0, 0.5709], ["Cu", "4i", 0.4992, 0, 0.7307], ["O", "4i", 0.0002, 0, 0.2688], ["O", "4i", 0.3468, 0, 0.6606], ["O", "4i", 0.3494, 0, 0.1898]], "relaxed_in": "r²SCAN+U (U = 3 eV on Cu)", "starting_structure": "a calculated one from the Alexandria database"}, "ground_state": {"method": "r²SCAN+U", "program": "dft", "energy_above_hull_meV_per_atom": 7, "magnetic_order": "antiferromagnetic"}, "notes_on_the_results": {"notes": ["By Löwdin's projections, Cu's d orbitals hold 9.38 electrons, and dxy + dx²−y² − (dxz + dyz)/2 − dz² is +0.20, with z along the axis of Vzz. These counts move charge from anions to cations, so they compare only between sites with like neighbours, and to about 0.03 electron. A positive imbalance makes Vzz more positive, but uneven p orbitals, which aren't counted, often outweigh it.", "The remaining notes are on the crystal's structure and ground state.", "The electrons with a U may settle in several states, and this is the lowest that a search found in this cell."]}, "run_times": {"this_property": ["r²SCAN+U single point with electric field gradients (24 atoms, 120 k-points, spin-polarised): 64 s on 16 vCPUs (AMD EPYC).", "r²SCAN+U single point (24 atoms, 120 k-points, spin-polarised): 2.2 min on 16 vCPUs (AMD EPYC).", "Together these used 52 vCPU-minutes."]}}